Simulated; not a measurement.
{"series": "Ions by the loss of Cp from MCp(CO)(PH3), in the gas", "what_changes": "the central atom, M", "about": "These values are gathered from the members' own records, and the series may have further members that aren't given here. A pair of members is compared in the methods that have both. The methods disagree on it if two put it in opposite orders, each by more than any stated margin, and it's otherwise too close to tell if one is within that margin. Signs are counted likewise. A percentage is null where the mean size is within the margin. Agreement between methods doesn't show that they're right.", "quantities": [{"quantity": "the threshold at 0 K of dissociative attachment, with the electron on what is lost, in eV"}, {"quantity": "the threshold at 0 K of dissociative ionisation, in eV", "methods_and_checks": ["A threshold is the least energy that an electron has to bring for the parts at rest, with no barrier or resonance calculated, and a negative one means that the step gives out energy. Single points in PySCF, in a triple-zeta basis with diffuse functions (quadruple zeta for CCSD(T)), on ωB97X-D3(BJ) structures, with a shared spin–orbit shift and, unless the value is vertical, zero-point energy. A member may never have been made. Each ion has the lowest form that any start reached. Other isomers weren't searched for, and may lie lower. The check that follows covers only the members that are marked as within it. On 16 measured thresholds of dissociative ionisation (of halomethanes, three hydrides and three carbonyls), ωB97M-V is off by a mean of 0.25 eV (2.1%), which passes the limit of 3% that was set beforehand, as do its trends."], "members": [{"member": "e⁻ + MnCp(CO)(PH3) → Mn(CO)(PH3)⁺ + Cp + 2 e⁻", "note": "The methods disagree on the spin of MnCp(CO)(PH3): the singlet is lower in B2GP-PLYP-D3(BJ), by up to 0.07 eV. The relaxed MnCp(CO)(PH3) is taken as the triplet in every method. In the reference determinant of B2GP-PLYP-D3(BJ), MnCp(CO)(PH3) is a mixture of spins (⟨S²⟩ is 2.55, against 2.00 for a pure triplet), which makes B2GP-PLYP-D3(BJ) less sure.", "ωB97M-V": 9.12, "PBE0-D3(BJ)": 9.1, "r²SCAN-D4": 9.72, "B2GP-PLYP-D3(BJ)": 9.16}, {"member": "e⁻ + CoCp(CO)(PH3) → Co(CO)(PH3)⁺ + Cp + 2 e⁻", "ωB97M-V": 9.12, "PBE0-D3(BJ)": 9.25, "r²SCAN-D4": 10.06, "B2GP-PLYP-D3(BJ)": 10.57}, {"member": "e⁻ + RhCp(CO)(PH3) → Rh(CO)(PH3)⁺ + Cp + 2 e⁻", "note": "The triplet of Rh(CO)(PH3)⁺ lies too close to its singlet to be sure of its spin.", "ωB97M-V": 10.48, "PBE0-D3(BJ)": 10.53, "r²SCAN-D4": 10.64, "B2GP-PLYP-D3(BJ)": 11.01}, {"member": "e⁻ + IrCp(CO)(PH3) → Ir(CO)(PH3)⁺ + Cp + 2 e⁻", "ωB97M-V": 11.51, "PBE0-D3(BJ)": 11.49, "r²SCAN-D4": 11.44, "B2GP-PLYP-D3(BJ)": 11.79}], "agreement": {"margin": 0.05, "all methods": {"on_each_member's_sign": {"agree": 4, "disagree": 0}, "on_each_pair's_order": {"agree": 5, "disagree": 0, "too_close_to_tell": 1}}, "PBE0-D3(BJ) against ωB97M-V": {"on_each_member's_sign": {"agree": 4, "disagree": 0}, "on_each_pair's_order": {"agree": 5, "disagree": 0, "too_close_to_tell": 1}, "mean_difference": 0.035, "mean_absolute_difference_as_percent_of_the_mean_size": 0.5, "mean_absolute_difference_in_changes_between_members_as_percent_of_their_mean_size": 6.1}, "r²SCAN-D4 against ωB97M-V": {"on_each_member's_sign": {"agree": 4, "disagree": 0}, "on_each_pair's_order": {"agree": 5, "disagree": 0, "too_close_to_tell": 1}, "mean_difference": 0.408, "mean_absolute_difference_as_percent_of_the_mean_size": 4.4, "mean_absolute_difference_in_changes_between_members_as_percent_of_their_mean_size": 40.7}, "B2GP-PLYP-D3(BJ) against ωB97M-V": {"on_each_member's_sign": {"agree": 4, "disagree": 0}, "on_each_pair's_order": {"agree": 5, "disagree": 0, "too_close_to_tell": 1}, "mean_difference": 0.575, "mean_absolute_difference_as_percent_of_the_mean_size": 5.7, "mean_absolute_difference_in_changes_between_members_as_percent_of_their_mean_size": 52.5}}}, {"quantity": "the threshold at 0 K of dissociative attachment, with the electron on what remains, in eV"}]}